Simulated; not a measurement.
{"formula": "C5H5Cl2CuNO", "space_group": "P2_1/c", "property": "Bader charges", "method": {"name": "r²SCAN+rVV10, with Bader's analysis of the density", "program": "our DFT code", "known_error": "In our tests on over 100 crystals, our DFT code's and VASP's mean charges of an element differed by 0.01 e in the median, and by about 0.3 e at most, in perchlorates, where our DFT code's match a calculation with all the electrons."}, "notes": ["Sites are numbered by element in the order of the structure's list, and are given only where an element's atoms differ by 0.05 e or more.", "A Bader charge is not an oxidation state: in a salt it's usually smaller, and in an alloy it also counts how the atoms share the space.", "Our own script averages the atoms' charges, and gives any maximum of the density on a bond between two like atoms of a non-metal or metalloid to those atoms.", "The remaining notes are on the crystal's structure and ground state.", "Without a U, the gap in r²SCAN+rVV10 of a compound with moments on an open d shell can be several times too narrow.", "r²SCAN+rVV10 can choose the wrong magnetic order, or give one to a crystal that really has none."], "values": {"mean_charges_e": {"N": -0.78, "H": 0.14, "Cu": 1.07, "C": 0.19, "O": -0.7, "Cl": -0.62}, "charges_of_unlike_sites_e": {"H1": 0.11, "H2": 0.16, "H3": 0.11, "H4": 0.17, "H5": 0.13, "C1": 0.05, "C2": 0.43, "C3": 0.01, "C4": 0.44, "C5": 0.03}, "mean_basin_volumes_Å3": {"N": 9.3, "H": 5.8, "Cu": 11.4, "C": 10.8, "O": 11.8, "Cl": 31.3}}, "structure": {"cell": {"a": 5.843, "b": 13.492, "c": 9.562, "beta": 106.51}, "sites": [["N", "4e", 0.0755, 0.1808, 0.4633], ["H", "4e", 0.0836, 0.5899, 0.4818], ["H", "4e", 0.1534, 0.7339, 0.9245], ["H", "4e", 0.208, 0.0543, 0.8731], ["H", "4e", 0.2926, 0.13, 0.3427], ["H", "4e", 0.3989, 0.1979, 0.7843], ["Cu", "4e", 0.2758, 0.5211, 0.0907], ["C", "4e", 0.0085, 0.1484, 0.9788], ["C", "4e", 0.0348, 0.7554, 0.9879], ["C", "4e", 0.1675, 0.1296, 0.8979], ["C", "4e", 0.2232, 0.1958, 0.3805], ["C", "4e", 0.2751, 0.2087, 0.8485], ["O", "4e", 0.0323, 0.0873, 0.4967], ["Cl", "4e", 0.3701, 0.618, 0.2862], ["Cl", "4e", 0.3978, 0.5729, 0.8541]], "relaxed_in": "r²SCAN+rVV10", "starting_structure": "a measured one from the Crystallography Open Database"}, "ground_state": {"method": "r²SCAN+rVV10", "program": "our DFT code", "energy_above_hull_meV_per_atom": 332, "magnetic_order": "antiferromagnetic"}, "run_times": {"this_property": ["Our DFT code, r²SCAN+rVV10 single point with Bader charges (120 atoms, 32 k-points, spin-polarised): 4.6 min on 16 vCPUs (AMD EPYC)."]}}